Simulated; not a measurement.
{"what": "The passage of one Cs atom through monolayer 1H-MoS₂ with a 21.8° tilt boundary of pentagons and heptagons, with S–S bonds.", "series": ["Metals through monolayer 1H-MoS₂ with a 21.8° tilt boundary of pentagons and heptagons, with S–S bonds (the metal changes)", "Cs through openings in monolayer 1H-MoS₂ (the opening changes)"], "method": "Plane-wave PAW DFT in our DFT code, with a smooth cutoff about 450 eV, Gaussian smearing of 0.01 eV, a dipole correction and a search for lower electronic states at each minimum and top. Structures, and every value that names no other method, are from r²SCAN+rVV10 on Γ alone, at its own lattice constant. The values of HSE06+rVV10, rev-vdW-DF2, RPBE are single points at those structures, and not their own minima or saddles. HSE06's rVV10 has our DFT code's own fitted damping. RPBE has no dispersion. Each value under energies includes the change that r²SCAN+rVV10 gave on a Γ-centred 3×3 k-mesh. The periodic cell is neutral, with one guest, and the sheet free-standing, with no substrate, metal film or field. Energies are static, with no zero-point or thermal terms, and with collinear spin and no spin–orbit coupling.", "search": "The learned potential PET-MAD-S 1.6 proposed the structures: it dropped the atom on up to ten spots of each face (or of one, where they're alike) and put it at 16 random places in the sheet, all within 2.6 Å of the defect's middle, and relaxed 9 ways through, of which 3 had their minima relaxed in DFT. The minima and tops given here were then relaxed in r²SCAN+rVV10, with every atom free and the cell fixed, the tops by a climbing elastic band. The atom was also dropped into the widest channel in r²SCAN+rVV10 itself. The path is the lowest over all those hops, which may be joined through copies by symmetry. Hops that looked far lower than the highest weren't climbed. No path was tried on which the atom stays behind in place of one of the sheet's, so a lower route may exist. The landings and the path were chosen on the coarser k-mesh. In choosing the deepest minimum, one more within 0.15 eV of the lowest was also compared on the finer one.", "lab_check": "The barriers are unchecked, as we found no measured one for a metal's passage through a known opening. Against related measurements, mostly on supported sheets or bulk crystals, r²SCAN+rVV10 missed two of our marks. Taking a top under the free atom's energy plus 0.3 eV as passable, it gave 4 of 5 reported outcomes (3 of them inferred with DFT's help), but not the only one that was blocked, Au at bilayer silica. For K on graphene it gave a binding 46% (0.46 eV) stronger, and a height just over 7% lower, than those on graphite, against marks of 25% and 7%. It met our marks on 6 bond lengths in graphene's holes (1.2% off on average; 4 are EXAFS fits of N-doped carbon powders) and on adatoms' sites and magnetism (5 of 6 right, but not Co's site).", "known_errors": "The search can miss a lower path or minimum. A second one, with other random starts and twice the effort, moved 5 of 58 random cases' barriers by over 0.1 eV: one down by 0.4 eV (53%), and four up by 8 to 14%. Another learned potential led DFT to a barrier over 0.1 eV lower in 2 of 27 (by 4 to 5%), and to such a deeper minimum in 1 of 28 (by 7% of its binding). Cells about twice as large moved 10 barriers by 0.05 eV on average (1.5% of their mean, but 45% of the smallest), and their binding energies by up to 7%, though the cases that depend most on the k-mesh weren't among them. In 4 cases VASP, on the same structures, differed by up to 0.02 eV in the barrier (at most 8%) and up to 0.13 eV in the binding energy (29% of that one).", "definitions": "A minimum counts if the guest has pulled none of the sheet's atoms from its place and lies within 3.4 Å of the defect's axis, or else only where no other was found. A landing is the lowest such one that an atom dropped from that side relaxed into, which can lie within the sheet, or at which the proposed paths stopped at over 2.1 Å from the middle on that side, if the way from there has the same top. A barrier is the path's top over that landing, so it leaves out the energy to get away again afterwards. The binding energy is the free atom's and the empty sheet's, less that of the deepest minimum that counts, which needn't lie on the path. A height is over the sheet's middle plane, as that lies about the atom. The solid metal is bcc Cs.", "empty_sheet": {"cell": "Mo40S80", "unstrained_lattice_constant_A": 3.172, "faces_are_alike": true, "widest_straight_channel_radius_to_the_nuclei_A": 2.02, "cell_moment_muB": {"r²SCAN+rVV10": 0.0, "HSE06+rVV10": 0.0, "rev-vdW-DF2": 0.0, "RPBE": 0.0}, "highest_filled_and_lowest_empty_level_from_the_upper_vacuum_eV": {"r²SCAN+rVV10": [-5.43, -5.31], "HSE06+rVV10": [-5.77, -5.17]}, "about": "The cell holds two opposed boundaries, 10.5 Å apart, and its sides were relaxed before the guest came. The second has the other element's like bonds, and the levels can be its."}, "free_atom_moment_muB": {"r²SCAN+rVV10": 1.0, "HSE06+rVV10": 1.0, "rev-vdW-DF2": 1.0, "RPBE": 1.0}, "energies": {"barrier_from_above_eV": {"r²SCAN+rVV10": 10.14, "HSE06+rVV10": 9.78, "rev-vdW-DF2": 9.44, "RPBE": 10.26}, "binding_energy_eV": {"r²SCAN+rVV10": 3.4, "HSE06+rVV10": 3.51, "rev-vdW-DF2": 2.97, "RPBE": 2.49}, "top_over_the_free_atom_eV": {"r²SCAN+rVV10": 6.74, "HSE06+rVV10": 6.26, "rev-vdW-DF2": 6.46, "RPBE": 7.77}, "deepest_minimum_over_the_solid_metal_eV": {"r²SCAN+rVV10": -2.62}, "top_over_the_solid_metal_eV": {"r²SCAN+rVV10": 7.52}, "deepest_minimum_over_an_adatom_on_the_perfect_sheet_eV": {"r²SCAN+rVV10": -1.22, "HSE06+rVV10": -1.33, "rev-vdW-DF2": -1.13, "RPBE": -1.11}, "top_over_an_adatom_on_the_perfect_sheet_eV": {"r²SCAN+rVV10": 8.92, "HSE06+rVV10": 8.44, "rev-vdW-DF2": 8.31, "RPBE": 9.15}}, "agreement": {"barrier_from_above": "The 4 functionals span 0.82 eV (8% of r²SCAN+rVV10's value), and agree on the sign.", "binding_energy": "The 4 functionals span 1.02 eV (30% of r²SCAN+rVV10's value), and agree on the sign.", "top_over_the_free_atom": "The 4 functionals span 1.51 eV (22% of r²SCAN+rVV10's value), and agree on the sign."}, "rates": {"about": "log₁₀ of the passages a second of an atom at the upper landing, by Arrhenius's law with an assumed, and not calculated, attempt frequency of 10¹³ per second. It leaves out getting away on the far side, and the atom's leaving by easier ways.", "at_100_C": {"r²SCAN+rVV10": -124.0, "HSE06+rVV10": -119.1, "rev-vdW-DF2": -114.5, "RPBE": -125.6, "spread_in_decades": 11.1}, "at_400_C": {"r²SCAN+rVV10": -62.9, "HSE06+rVV10": -60.2, "rev-vdW-DF2": -57.7, "RPBE": -63.8, "spread_in_decades": 6.1}}, "landing_from_above": {"height_A": 4.26, "nearest_neighbours_A": {"S": [3.41, 3.41, 3.57, 3.57]}, "guest_hirshfeld_moment_muB": 0.0, "guest_bader_charge_e": 0.91, "largest_move_of_a_sheet_atom_A": 0.09, "cell_moment_muB": {"r²SCAN+rVV10": 3.0, "HSE06+rVV10": 3.0, "rev-vdW-DF2": 2.84, "RPBE": 2.98}, "about_the_moments": "On the finer k-mesh r²SCAN+rVV10 gives the cell 1.0 μB, so these moments, and the splitting of any levels, come partly from the coarser one.", "highest_filled_and_lowest_empty_level_from_the_upper_vacuum_eV": {"r²SCAN+rVV10": [-4.73, -4.67], "HSE06+rVV10": [-5.03, -4.66]}}, "top_of_the_path": {"height_A": 0.0, "nearest_neighbours_A": {"Mo": [2.58, 2.76, 2.77, 3.59], "S": [2.83, 2.83, 2.83, 2.83, 3.02, 3.02, 3.02, 3.02]}, "guest_hirshfeld_moment_muB": 0.04, "guest_bader_charge_e": 0.61, "sheet_bonds_opened": ["S–S from 2.07 to 3.34 Å", "S–S from 2.07 to 3.34 Å"], "largest_move_of_a_sheet_atom_A": 0.64, "cell_moment_muB": {"r²SCAN+rVV10": 3.0, "HSE06+rVV10": 1.0, "rev-vdW-DF2": 2.93, "RPBE": 3.0}, "about_the_moments": "On the finer k-mesh r²SCAN+rVV10 gives the cell 1.0 μB, so these moments, and the splitting of any levels, come partly from the coarser one.", "highest_filled_and_lowest_empty_level_from_the_upper_vacuum_eV": {"r²SCAN+rVV10": [-5.58, -5.46], "HSE06+rVV10": [-5.73, -5.46]}, "energy_of_bending_the_sheet_alone_eV": 4.8}, "path": {"about": "From above to below, in r²SCAN+rVV10, without the finer mesh. Energies count from the landing from above, and the images' include the smearing's entropy.", "steps": [{"minimum_eV": 0.0, "height_A": 4.26, "nearest_neighbours_A": {"S": [3.41, 3.41, 3.57, 3.57]}}, {"hop": "climbed", "top_eV": 10.12, "images_height_A": [4.26, 3.64, 2.49, 1.0, 0.0, -1.0, -2.44, -3.59, -4.26], "images_eV": [0.0, 1.24, 5.93, 9.38, 10.12, 9.39, 6.12, 1.4, 0.0], "images_cell_moment_muB": [3.0, 3.0, 3.0, 3.0, 3.0, 3.0, 3.0, 3.0, 3.0]}, {"minimum_eV": 0.0, "height_A": -4.26, "nearest_neighbours_A": {"S": [3.41, 3.41, 3.57, 3.57]}}], "crosses_this_far_from_the_axis_A": 0.4, "higher_paths_tops_eV": [10.67, 10.97]}, "structures": {"about": "Cartesian positions in Å, from r²SCAN+rVV10, of the guest and of 24 of the sheet's atoms about its way.", "cell": [[16.932, 0.0, 0.0], [0.0, 20.971, 0.0], [0.0, 0.0, 17.0]], "empty": ["Mo -0.55 2.23 0.00", "S -1.19 3.98 1.54", "S -1.19 3.98 -1.54", "S -1.87 1.04 1.67", "S -1.87 1.04 -1.67", "S 1.22 1.80 1.53", "S 1.22 1.80 -1.53", "Mo 2.41 3.28 0.00", "Mo -0.55 -2.23 0.00", "S 1.22 -1.80 1.53", "S 1.22 -1.80 -1.53", "S -1.87 -1.04 1.67", "S -1.87 -1.04 -1.67", "S -1.19 -3.98 1.54", "S -1.19 -3.98 -1.54", "S -4.79 0.00 1.56", "S -4.79 0.00 -1.56", "Mo 2.41 -3.28 0.00", "S -4.27 3.06 1.59", "Mo -3.67 1.41 0.00", "Mo 1.90 0.00 0.00", "S 3.68 0.00 1.56", "S 3.68 0.00 -1.56", "Mo -3.67 -1.41 0.00"], "landing_from_above": ["Cs 0.35 0.00 4.27", "Mo -0.57 2.31 0.00", "S -1.20 4.04 1.56", "S -1.20 4.03 -1.56", "S -1.82 1.06 1.64", "S -1.83 1.05 -1.63", "S 1.24 1.80 1.51", "S 1.23 1.78 -1.50", "Mo 2.42 3.30 0.00", "Mo -0.57 -2.31 0.00", "S 1.24 -1.80 1.51", "S 1.23 -1.78 -1.50", "S -1.82 -1.06 1.64", "S -1.83 -1.05 -1.63", "S -1.20 -4.04 1.56", "S -1.20 -4.03 -1.56", "S -4.74 0.00 1.59", "S -4.74 0.00 -1.57", "Mo 2.42 -3.30 0.00", "S -4.27 3.07 1.60", "Mo -3.65 1.42 0.01", "Mo 1.99 0.00 0.01", "S 3.73 0.00 1.59", "S 3.73 0.00 -1.57", "Mo -3.65 -1.42 0.01"], "top_of_the_path": ["Cs -0.40 0.00 0.00", "Mo -0.61 2.76 0.00", "S -1.22 4.40 1.57", "S -1.22 4.40 -1.57", "S -1.97 1.67 1.68", "S -1.97 1.67 -1.68", "S 1.32 1.97 1.51", "S 1.32 1.97 -1.51", "Mo 2.48 3.42 0.00", "Mo -0.61 -2.76 0.00", "S 1.32 -1.96 1.51", "S 1.32 -1.97 -1.51", "S -1.97 -1.67 1.67", "S -1.97 -1.67 -1.67", "S -1.22 -4.40 1.57", "S -1.22 -4.40 -1.57", "S -4.58 0.00 1.54", "S -4.58 0.00 -1.54", "Mo 2.48 -3.42 0.00", "S -4.36 3.22 1.57", "Mo -3.62 1.61 0.00", "Mo 2.18 0.00 0.00", "S 3.81 0.00 1.63", "S 3.81 0.00 -1.63", "Mo -3.62 -1.61 0.00"]}, "run_times": ["relaxation with r²SCAN+rVV10 in our DFT code (3 atoms): 6 s on 8 vCPUs (AMD EPYC).", "starting structures, relaxed by the learned potential PET-MAD-S 1.6 (120 atoms): 83 s on 4 vCPUs (AMD EPYC).", "relaxation with r²SCAN+rVV10 in our DFT code (120 atoms): 51 s on 16 vCPUs (AMD EPYC).", "r²SCAN+rVV10 relaxations in our DFT code, with searches for lower electronic states, 13 runs (120 to 121 atoms): 254 to 12,284 s each on 16 vCPUs (AMD EPYC, AMD EPYC 9755, Intel Xeon).", "a search for resting places and paths, by the learned potential PET-MAD-S 1.6 (121 atoms): 3,183 s on 8 vCPUs (AMD EPYC).", "r²SCAN+rVV10 climbing elastic band in our DFT code, with a search for lower electronic states at its top, 3 runs (121 atoms): 4,066 to 8,528 s each on 16 vCPUs (Intel Xeon).", "single points in our DFT code, with searches for lower electronic states, by r²SCAN+rVV10, rev-vdW-DF2, RPBE, 5 runs (1 to 121 atoms): 65 to 3,924 s each on 16 vCPUs (AMD EPYC, AMD EPYC 9755, Intel Xeon).", "HSE06+rVV10 single point in our DFT code, started from r²SCAN+rVV10's, with searches for lower electronic states, 2 runs (121 atoms): 120 to 138 s each on one H100.", "single points in our DFT code, with searches for lower electronic states, by r²SCAN+rVV10 (120 atoms): 1,100 s on 16 vCPUs (AMD EPYC 9755).", "HSE06+rVV10 single point in our DFT code, started from r²SCAN+rVV10's, with searches for lower electronic states, 2 runs (1 to 120 atoms): 26 to 134 s each on one H200.", "r²SCAN+rVV10 relaxation of the solid metal in our DFT code (1 atoms): 25 s on 8 vCPUs (Intel Xeon)."]}